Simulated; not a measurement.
{"formula": "ZnSe", "space_group": "F-43m", "property": "point defect", "of": {"defect": "Zr on Zn's site"}, "method": {"name": "HSE06 supercell at one k-point, with the atoms relaxed from where r²SCAN left them after a search in PBEsol, and corrected for its size, with r²SCAN's changes of energy in a larger supercell of 128 atoms", "program": "VASP 6.6.1, with our DFT code for the band gap and the permittivities, and pydefect 0.10.1 for the correction", "known_error": "Twelve levels of V to Ni in five semiconductors, none an oxide or halide, lay 0.2 eV too near the valence band on average and up to 0.75; those tests had no larger supercell, no relaxation in the hybrid and no 4d or 5d guest. This method failed a later check on impurities of many sorts, though it would have passed without the cases in Ge. It missed 11 of 52 measured levels, and we allowed at most a fifth. With each missed one put at a band edge, it was off by 17% of the gap on average, and a guess of mid-gap by 24%. That leaves out 54 more, which it hadn't settled or hadn't been run for. Of the 33 in hosts other than Ge it missed 2, and was off by 9%, against that guess's 24%."}, "notes": ["Charges from +2 to 0 were calculated, in a supercell of 54 atoms whose images lie 12.0 Å apart. There, at one mean-value k-point, away from Γ, VASP relaxed eleven defect structures with PBEsol, and then, with r²SCAN, the best at each charge that the defect held. A relaxation stops, often at its first step in the second functional, once it is predicted to gain under 4 meV more in the first or 8 meV in the second, and that gain is counted. One that runs out of steps may have up to 50 meV left. The size correction (after Kumagai and Oba) uses a static permittivity of 9.5.", "Each charge's spin was chosen at a k-point that splits degenerate levels, and in PBEsol unless another came close there, so a higher one may be the true one. Only the nearest neighbours are listed, so longer bonds may be left out.", "The remaining notes are on the crystal's structure and ground state.", "The gap in r²SCAN is typically 20 to 30% too narrow, by our tests."], "caution": "Some of these results are doubtful; see the notes after them.", "values": {"host_band_gap_eV": 2.42, "stable_charges": [2, 1, 0], "further_charges_may_be_stable": true, "transition_levels": [{"charges": "+2/+1", "above_valence_band_eV": 1.35, "below_conduction_band_eV": 1.06}, {"charges": "+1/0", "above_valence_band_eV": 2.27, "below_conduction_band_eV": 0.15}], "capture_of_a_carrier": {"charge_before": 1, "captures": "hole", "zero_phonon_line_eV": 1.35, "relaxation_energy_eV": 0.34, "mean_phonon_energy_meV": 25, "huang_rhys_factor": 13.7, "classical_barrier_to_nonradiative_capture_eV": 0.74, "emission_peak_if_radiative_eV": 1.01, "emission_width_at_300_K_eV": 0.33}}, "structure": {"cell": {"a": 5.666}, "sites": [["Zn", "4a", 0, 0, 0], ["Se", "4c", 0.25, 0.25, 0.25]], "relaxed_in": "r²SCAN", "starting_structure": "a measured one from the Crystallography Open Database"}, "ground_state": {"method": "r²SCAN", "program": "our DFT code", "energy_above_hull_meV_per_atom": 0, "magnetic_order": "none"}, "notes_on_the_results": {"notes": ["VASP then relaxed the perfect cell and three of the defect's structures in HSE06, on the same lattice. The perfect cell's atoms hardly moved. The valence-band top is the perfect cell's highest level, moved by r²SCAN's step from its k-point to the true top, and the gap of 2.4 eV is HSE06's by our DFT code.", "With r²SCAN, VASP also relaxed the states that are stable or nearly so in a larger supercell, of 128 atoms whose images lie 16.0 Å apart, and corrected them likewise. That changed their energies by +0.02 eV at +2, 0.00 eV at +1 and −0.04 eV at 0. HSE06 wasn't run in that cell, and its energies at those charges are given the same changes.", "As the Fermi level rises through the gap, the defect's charge goes from +2 to +1, then 0. (+2/+1) lies 1.35 eV above the valence-band top and 1.06 eV below the conduction-band bottom. (+1/0) lies 2.27 eV above the valence-band top and 0.15 eV below the conduction-band bottom. No negative state was found to be stable in the gap.", "Counting from the valence-band top, the study from r²SCAN's energies, in the same gap, has (+2/+1) at 1.35 eV; (+1/0) at 2.16 eV.", "At a charge of +2, it has 4 Se at 2.54 Å, where Zn had 4 Se at 2.45 Å. At a charge of +1, with one unpaired electron and 87% of the atoms' spin on one Zr, it has 4 Se at 2.59 Å, where Zn had 4 Se at 2.45 Å. At a charge of 0, with two unpaired electrons and 86% of the atoms' spin on one Zr, it has 4 Se at 2.63 Å, where Zn had 4 Se at 2.45 Å.", "The defect's own relaxation in HSE06 gained 0.01 eV at +2, 0.02 eV at +1 and 0.00 eV at 0.", "At a charge of +1 the defect can capture a hole from the valence-band top, which frees 1.35 eV. The atoms then move, by 1.9 amu^½ Å in mass-weighted distance, and give 0.34 eV to phonons, so the emission peaks at 1.01 eV. Of that relaxation, 0.14 eV is the correction for the cell's size, mostly for the ions' polarisation beyond it. The motion and its forces are only those within the cell. By the forces that set off that motion, the phonons' mean energy is 25 meV, and so the Huang–Rhys factor is 14. That makes the band 0.22 eV wide at half its height in the cold, and 0.33 eV at 300 K. The two states' parabolas cross 0.74 eV up, which is the classical barrier to capture without light. Any error in HSE06's gap passes into these energies. Stiff modes rule the phonons' mean energy, so the Huang–Rhys factor is a lower bound. This isn't the light of a transition within Zr's own d or f shells, which wasn't calculated. In our one test, HSE06 put the emission of C in GaN 0.6 eV too low.", "Where Zr has a partly filled d or f shell, its levels are less sure, since its starting structures and spins come from semilocal functionals, and a hybrid too can misplace such a shell. No run was made at a negative charge, since the search stops where PBEsol shows no level of the defect's own for more electrons, so such a state isn't ruled out.", "HSE06 often makes so wide a gap too narrow, by a few tenths of an eV or, in the widest, by over 2 eV, so levels may lie further from one edge or both than is given, and one just inside the true gap may be missed.", "The functionals r²SCAN, HSE06 and DD-RSH-CAM agree that this defect can turn positive (a donor level), and that it is stable at a charge of +2, +1 and 0. A level counts here however deep it is, and needn't dope the crystal. Further charges may be stable in each. Of the levels that can be compared, (+1/0) differs most: r²SCAN, HSE06 and DD-RSH-CAM put it 89%, 94% and 85% of the way up their gaps, and differ by 9% of the gap. These results aren't independent: each hybrid starts from r²SCAN's structures and spins and tries no other charge, and r²SCAN takes HSE06's band edges.", "Across a series of dopants on Zn's site in this crystal, r²SCAN, HSE06 and DD-RSH-CAM mostly agree on the trend of the levels that all three give as values. Among 9 dopants, 42 pairs of those levels have the same charges and lie at least 5% of the gap apart in some functional, and all three put 40 of these pairs in the same order. That leaves out any level that one of them doesn't settle, on which they may agree less. On whether a dopant can turn positive, negative, both or neither anywhere in the gap, they agree for 8 of the 11 whose stable charges all three give."]}, "run_times": {"this_property": ["Our DFT code, r²SCAN single point (2 atoms, 6×6×6 k-mesh): 4 s on 4 vCPUs (Intel Xeon).", "Our DFT code, HSE06 single point (2 atoms, 6×6×6 k-mesh): 4 s on 16 vCPUs (Intel Xeon).", "Our DFT code, r²SCAN single point with band energies (2 atoms, 7×7×7 k-mesh, bands at 4 k-points): 4 s on 4 vCPUs (Intel Xeon).", "Our DFT code, r²SCAN DFPT Γ-point phonons, permittivity and Born charges with their ground state (2 atoms, 7×7×7 k-mesh, 10×10×10 k-mesh for the density and further k-points of its own for the field's response): 21 s on 4 vCPUs (Intel Xeon).", "pydefect, finite-size charge corrections, 13 runs: 2 to 3 s each on 4 vCPUs (AMD EPYC), summing to 29 s.", "Its runs, timed or not, include those on the perfect crystal, and the semilocal search for the defect's structures."]}}